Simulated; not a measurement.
{"formula": "CsYCuBr5", "space_group": "C2/c", "property": "orbital make-up of the electronic states", "method": {"name": "r²SCAN+rVV10, with Löwdin's projections of the states", "program": "our DFT code", "known_error": "In our tests on 61 crystals, our DFT code and VASP agreed within 0.05 eV on a centre and 1 point on a share nine times in ten, but another choice of orbitals often changes a share by 10 to 60% of itself, and typically moves a centre by 0.1 eV, or by 0.3 for an early metal's d and 0.7 for a metal's p."}, "notes": ["Our DFT code projects the states on free atoms' orbitals, made orthogonal by Löwdin's method, and our own script averages over energy, so counts and shares are approximate.", "A shell's centre is the mean energy of the middle 80% of its filled states, over all its element's atoms, and its marks are the means around their 10% and 90% points. Its count includes its share of the bonds, so a formally empty shell has one too.", "Energies are from the valence-band top, and states are counted down to −12 eV, or −17 for Cs 5p, Y 4d and Br 4p. A shell may have gaps between its marks, so its centre is a mean and needn't be a level. Weight in a distant band can pull a mark far out, and the centre too.", "The shares of the highest filled and the lowest empty state are means over any states that are degenerate with them. Those within 0.3 eV can differ, since a flatter band nearby can outweigh that state.", "The rest of the states lies in shells that aren't named, such as most elements' outer s, or in no orbital, as between the atoms. Most metals' empty p shells aren't projected on, so their neighbours' counts and shares take in part of that weight.", "The empty d shell of Cs isn't projected on, so the other atoms' shares take in part of that weight.", "The d shell of Y is wide enough to take in part of the neighbours' states, so its weight in the filled states can be too high.", "These states are calculated without spin–orbit coupling, which would split Br 4p and Cs 5p.", "The remaining notes are on the crystal's structure and ground state.", "r²SCAN binds monovalent Cu in halides too weakly against divalent Cu and the metal, by 0.3 to 0.5 eV for each Cu atom in our tests against measurement. So it makes the real CuCl, CuBr and CuI unstable, and halides with less Cu too stable.", "r²SCAN+rVV10 puts Cu's and Ag's filled d levels too high, so such a compound's gap is typically 1 to 2 eV too narrow, and can close."], "structure": {"cell": {"a": 9.263, "b": 12.256, "c": 10.345, "beta": 111.1}, "sites": [["Cs", "4e", 0, 0.3604, 0.25], ["Y", "4a", 0, 0, 0], ["Cu", "4e", 0, 0.6898, 0.25], ["Br", "4e", 0, 0.0777, 0.25], ["Br", "8f", 0.1091, 0.2063, 0.6062], ["Br", "8f", 0.2, 0.415, 0.9376]], "relaxed_in": "r²SCAN+rVV10", "starting_structure": "a calculated one from the Alexandria database"}, "values": {"filled_shells": {"Cs 5p": {"electrons_per_atom": 6.0, "centre_eV": -8.03, "lower_mark_eV": -8.1, "upper_mark_eV": -7.7}, "Y 4d": {"electrons_per_atom": 1.7, "centre_eV": null, "lower_mark_eV": null, "upper_mark_eV": -1.8}, "Cu 3d": {"electrons_per_atom": 9.9, "centre_eV": -0.47, "lower_mark_eV": -2.4, "upper_mark_eV": -0.1}, "Br 4p": {"electrons_per_atom": 5.5, "centre_eV": -3.17, "lower_mark_eV": -4.5, "upper_mark_eV": -2.0}}, "shares_within_0.3_eV_of_the_valence_band_top_percent": {"Cu 3d": 81, "Br 4p": 16, "Y 4d": 2, "the rest": 2}, "shares_within_0.3_eV_of_the_conduction_band_bottom_percent": {"Y 4d": 83, "Br 4p": 5, "the rest": 11}, "shares_of_the_highest_filled_state_percent": {"Cu 3d": 76, "Br 4p": 22, "the rest": 2}, "shares_of_the_lowest_empty_state_percent": {"Y 4d": 78, "Br 4p": 3, "the rest": 19}}, "ground_state": {"method": "r²SCAN+rVV10", "program": "our DFT code", "energy_above_hull_meV_per_atom": 70, "magnetic_order": "none"}, "notes_on_the_results": {"notes": ["Part of Y 4d lies far down, among the s bands, which pull its lower mark down to −14.5 eV, and can pull its centre too, which comes out at −4.69 eV, so neither is given as a value.", "The highest energy at which Cs 5p holds most of the states is −7.96 eV, and the next band begins 2.75 eV above that."]}, "run_times": {"this_property": ["Our DFT code, r²SCAN+rVV10 single point with density of states (16 atoms, 48 k-points, 384-point k-mesh for the density of states): 68 s on 16 vCPUs (Intel Xeon)."]}}